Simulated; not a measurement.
{"formula": "BaAg2AuBr8", "space_group": "P-1", "property": "orbital make-up of the electronic states", "method": {"name": "r²SCAN+rVV10, with Löwdin's projections of the states", "program": "our DFT code", "known_error": "In our tests on 61 crystals, our DFT code and VASP agreed within 0.05 eV on a centre and 1 point on a share nine times in ten, but another choice of orbitals often changes a share by 10 to 60% of itself, and typically moves a centre by 0.1 eV, or by 0.3 for an early metal's d and 0.7 for a metal's p."}, "notes": ["Our DFT code projects the states on free atoms' orbitals, made orthogonal by Löwdin's method, and our own script averages over energy, so counts and shares are approximate.", "A shell's centre is the mean energy of the middle 80% of its filled states, over all its element's atoms, and its marks are the means around their 10% and 90% points. Its count includes its share of the bonds, so a formally empty shell has one too.", "Energies are from the Fermi level, and states are counted down to −12 eV, or −17 for Ba 5p and Br 4p. A shell may have gaps between its marks, so its centre is a mean and needn't be a level. Weight in a distant band can pull a mark far out, and the centre too.", "Densities of states are of both spins, and are converged to about 5%, except beside narrow peaks and in dips. Those at the Fermi level are averaged over about 0.1 eV, so beside a steep edge they take in its tail.", "The rest of the states lies in shells that aren't named, such as most elements' outer s, or in no orbital, as between the atoms. Most metals' empty p shells aren't projected on, so their neighbours' counts and shares take in part of that weight.", "The empty d shell of Ba is projected on for the shares, and not for the counts.", "The d shell of Ba is wide enough to take in part of the neighbours' states, so its weight at the Fermi level can be too high.", "These states are calculated without spin–orbit coupling, which would split Au 5d, Ba 5p and Br 4p."], "caution": "The crystal's structure or ground state is in some doubt; see the notes after the results.", "values": {"filled_shells": {"Ag 4d": {"electrons_per_atom": 9.7, "centre_eV": -3.25, "lower_mark_eV": -4.5, "upper_mark_eV": -1.5}, "Ba 5p": {"electrons_per_atom": 6.0, "centre_eV": -12.65, "lower_mark_eV": -12.9, "upper_mark_eV": -12.5}, "Au 5d": {"electrons_per_atom": 9.2, "centre_eV": -4.71, "lower_mark_eV": -6.2, "upper_mark_eV": -2.5}, "Br 4p": {"electrons_per_atom": 5.5, "centre_eV": -2.48, "lower_mark_eV": -4.8, "upper_mark_eV": -1.0}}, "states_at_the_fermi_level_per_eV_per_atom": 0.29, "mean_states_per_eV_per_atom_in_ranges_from_the_fermi_level": {"−1.5 to 0 eV": 0.79, "−0.3 to 0 eV": 0.23, "0 to 0.3 eV": 0.27, "0 to 1.5 eV": 0.17}, "shares_at_the_fermi_level_percent": {"Br 4p": 68, "Ag 4d": 29, "Ba 5d": 1, "the rest": 2}, "states_at_the_fermi_level_per_eV_per_atom_of_its_element": {"Ag 4d": 0.51, "Ba 5d": 0.027, "Au 5d": 0.016, "Br 4p": 0.29}}, "structure": {"cell": {"a": 5.428, "b": 8.874, "c": 8.725, "alpha": 109.37, "beta": 110.06, "gamma": 88.21}, "sites": [["Ag", "2i", 0.2988, 0.6557, 0.5589], ["Ba", "1a", 0, 0, 0], ["Au", "1c", 0, 0.5, 0], ["Br", "2i", 0.1921, 0.3392, 0.4293], ["Br", "2i", 0.2141, 0.745, 0.2422], ["Br", "2i", 0.3857, 0.3513, 0.078], ["Br", "2i", 0.3588, 0.958, 0.7459]], "relaxed_in": "r²SCAN+rVV10", "starting_structure": "a calculated one from the Alexandria database"}, "ground_state": {"method": "r²SCAN+rVV10", "program": "our DFT code", "energy_above_hull_meV_per_atom": 58, "magnetic_order": "none"}, "notes_on_the_results": {"notes": ["Within 1.5 eV of the Fermi level the density of states, per eV and atom and averaged over about 0.1 eV, is highest (1.69) at −1.20 eV. It stays above half of that from −2.43 to −0.93 eV, which reaches beyond those 1.5 eV. Within 1.5 eV of the Fermi level it is lowest (0.000) at the upper end of that range.", "The remaining notes are on the crystal's structure and ground state.", "The crystal's relaxation moved far from the starting structure.", "The ground state's Fermi level lies about 0.3 eV below a gap of about 0.3 eV, with 1 hole between them for every 12 atoms.", "In our runs, under 1% of the halogen-rich crystals that began from a measured structure were metals without moments. So the real crystal may distort, split its valences or take moments, and have a gap, though HSE06 seldom opened one in such a metal's own structure."]}, "run_times": {"this_property": ["Our DFT code, r²SCAN+rVV10 single point with density of states, 2 runs (12 atoms, 175 k-points, 936-point k-mesh for the density of states): 52 to 60 s each on 16 vCPUs (AMD EPYC).", "Of these, the runs added for the analysis of the shells (methods run: r²SCAN+rVV10) used 14 vCPU-minutes.", "Of these, the runs added for the analysis of the Fermi level (methods run: r²SCAN+rVV10) used 16 vCPU-minutes.", "A calculation may also rest on runs that weren't added for it."]}}